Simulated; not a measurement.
{"formula": "C18F16", "space_group": "P-1", "property": "spin–orbit splittings at the band edges", "method": {"name": "r²SCAN with spin–orbit coupling", "program": "dft", "known_error": "In our tests on 11 semiconductors with no atom heavier than tellurium, r²SCAN's split-off energies were typically 5% under the measured ones (in Carrier and Wei, arXiv:cond-mat/0403409), while its gaps are usually too narrow, and its spin splittings have had only one test against measurement (Sakano et al., arXiv:1205.3005)."}, "notes": ["The bands, and so the gap, were made self-consistent with spin–orbit coupling, with no atom moved.", "The crystal has an inversion, which with time reversal keeps every level twofold, so no band's spins are split.", "Coordinates of k are in the reciprocal axes of the conventional cell.", "The remaining notes are on the crystal's structure and ground state.", "In a crystal of molecules, the gap in r²SCAN+rVV10 was typically 35 to 45% narrower than by G₀W₀ in our tests."], "structure": {"cell": {"a": 5.386, "b": 9.289, "c": 9.191, "alpha": 67.66, "beta": 73.32, "gamma": 75.63}, "sites": [["C", "2i", 0.063, 0.2477, 0.0166], ["C", "2i", 0.0793, 0.3563, 0.2121], ["C", "2i", 0.1402, 0.7078, 0.6841], ["C", "2i", 0.155, 0.8188, 0.8813], ["C", "2i", 0.1812, 0.3347, 0.0638], ["C", "2i", 0.1649, 0.8124, 0.3814], ["C", "2i", 0.2509, 0.6843, 0.5261], ["C", "2i", 0.2539, 0.7954, 0.7338], ["C", "2i", 0.4191, 0.5594, 0.5087], ["F", "2i", 0.0975, 0.1666, 0.6004], ["F", "2i", 0.1576, 0.2308, 0.8732], ["F", "2i", 0.1944, 0.4426, 0.2532], ["F", "2i", 0.2259, 0.9509, 0.3641], ["F", "2i", 0.2694, 0.9031, 0.9243], ["F", "2i", 0.2764, 0.7808, 0.2454], ["F", "2i", 0.3881, 0.3997, 0.9644], ["F", "2i", 0.4646, 0.8583, 0.6388]], "relaxed_in": "r²SCAN+rVV10", "starting_structure": "a measured one from the Crystallography Open Database"}, "values": {"r²SCAN_gap_without_the_coupling_eV": 2.64, "r²SCAN_gap_with_the_coupling_eV": 2.64, "valence_top_at": "zone-boundary point k = (0, 0.5, 0.5)", "conduction_bottom_at": "zone-boundary point k = (0, 0, 0.5)", "valence_spin_splitting_meV": 0, "valence_spin_splitting_coefficient_α_eV_Å": 0, "conduction_spin_splitting_meV": 0, "conduction_spin_splitting_coefficient_α_eV_Å": 0}, "ground_state": {"method": "r²SCAN+rVV10", "program": "dft", "energy_above_hull_meV_per_atom": 340, "magnetic_order": "none"}, "notes_on_the_results": {"notes": ["Without the coupling, neither edge is a threefold level that lies clear of the other bands, so no split-off energy is given.", "The remaining notes are on the crystal's structure and ground state.", "Its volume ends 9% smaller than in the measured structure from which it began. The calculation leaves out thermal and zero-point expansion."]}, "run_times": {"this_property": ["r²SCAN single point (34 atoms, 36 k-points): 30 s on 4 vCPUs (Intel Xeon Platinum 8259CL).", "r²SCAN single point (34 atoms, 96 k-points): 17 s on 16 vCPUs (Intel Xeon).", "r²SCAN single point with band energies (34 atoms, 36 k-points, bands at 113 k-points): 21 s on 16 vCPUs (AMD EPYC).", "r²SCAN single point with band energies (34 atoms, 36 k-points, bands at 53 k-points): 47 s on 4 vCPUs (Intel Xeon 6975P-C).", "r²SCAN+SOC single point with band energies (34 atoms, 36 k-points, with a search for the band edges over many further k-points): 26 s on 16 vCPUs (AMD EPYC).", "Together these used 22 vCPU-minutes."]}}